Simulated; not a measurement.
{"material": "GaS on WTe₂", "family": "stacked monolayers of unlike semiconductors", "design": {"first": "WTe2", "second": "GaS"}, "what": "The band offsets of one monolayer on another. The barrier for an electron is the second sheet's conduction edge less the first's, and for a hole the first's valence edge less the second's. Where a sheet's two faces are of different elements, the one named last faces the other sheet. A polar sheet's free structure may be given either way up. No sheet's stability was tested. Structures are Cartesian, in Å.", "method": "Each free sheet is relaxed in r²SCAN+rVV10 within its structure type, after a rough relaxation in PBEsol. Its band edges against the vacuum are HSE06's, with r²SCAN's shift by spin–orbit coupling. A slightly strained common cell, relaxed in r²SCAN+rVV10, adds the dipole that joining makes. It stands for a twisted or incommensurate stack, on which the spacing and binding depend. The sheets' mixing of states and screening of each other are left out, as are excitons, and an alloy is one ordered cell. All is in VASP, without spin polarisation.", "check_against_measurements": {"summary": "No barrier for electrons was scored against a measurement in this family. Five between dichalcogenides of Mo, W or Pt were missed by 0.07 eV on average (Baranowski 2017, Li 2021, Catanzaro 2023, Zhao 2024, Zhang 2025). The one that was found for another sheet, from MoS₂ into BN, is converted from two measurements for holes that disagree (Xing 2020, Huberich 2026), and the calculation is 1.3 eV under their mean. The barrier for holes failed its check, mostly through doubtful measurements that it missed by up to 2.8 eV, as from WSe₂ into SnS₂ (Zribi 2019). It was 0.4 to 0.5 eV too small into BN from three dichalcogenides (Ulstrup 2019, Sushko 2020, Magorrian 2022), and 0.4 too large from MoSe₂ into PbI₂ (Xiao 2020). From WS₂ into GaS it is 0.97 eV, against 0.58 for stoichiometric GaS and 0.92 for a sulphur-poor film (Lu 2021). The least change below is a guess from those misses. No binding energy was checked.", "properties": {"barrier for electrons": {"bar": "unchecked", "least_change_taken_as_resolved": "0.6 eV"}}, "failed": {"barrier for holes": "an error in a change of 1.12 eV, against a bar of 0.35 and 1.07 for predicting no change, mostly through three doubtful measurements among nine"}}, "warnings": ["This is the prismatic form of WTe₂. The monolayer that is grown has the distorted 1T′ structure instead, with a far smaller gap (Tang et al., arXiv:1703.03151)."], "caution": "Some of these results are doubtful; see the notes after them.", "first": {"name": "WTe2", "formula": "WTe2", "structure_type": "trigonal prisms, like MoS₂", "edges_against_the_facing_vacuum_eV": {"r2SCAN": {"valence": -4.834, "conduction": -3.668}, "HSE06": {"valence": -4.999, "conduction": -3.532}, "HSE06_with_spin_orbit_shift": {"valence": -4.718, "conduction": -3.578}}, "edges_in_this_cell's_zone": ["K", "K"], "gap_eV": 1.139, "least_direct_gap_eV": 1.139, "vacuum_rise_from_far_to_facing_side_eV": -0.0, "before_relaxing": {"symbols": ["Te", "W", "Te"], "cell": [[3.6025, 0.0, 0.0], [-1.80125, 3.119857, 0.0], [0.0, 0.0, 17.598054]], "positions": [[-0.0, 2.079904, 7.0], [0.0, 0.0, 8.799027], [-0.0, 2.079904, 10.598054]]}, "relaxed": {"symbols": ["Te", "W", "Te"], "cell": [[3.541878, 0.0, 0.0], [-1.770939, 3.067357, 0.0], [0.0, 0.0, 17.598324]], "positions": [[-0.0, 2.044904, 7.0], [-0.0, 0.0, 8.799162], [-0.0, 2.044904, 10.598324]]}}, "second": {"name": "GaS", "formula": "GaS", "structure_type": "like GaSe, with pairs of bonded cations", "edges_against_the_facing_vacuum_eV": {"r2SCAN": {"valence": -6.477, "conduction": -3.628}, "HSE06": {"valence": -6.811, "conduction": -3.51}, "HSE06_with_spin_orbit_shift": {"valence": -6.807, "conduction": -3.509}}, "edges_in_this_cell's_zone": ["0.34 Å⁻¹ from Γ", "M"], "gap_eV": 3.297, "least_direct_gap_eV": 3.82, "vacuum_rise_from_far_to_facing_side_eV": 0.0, "before_relaxing": {"symbols": ["S", "Ga", "Ga", "S"], "cell": [[3.4958, 0.0, 0.0], [-1.7479, 3.027452, 0.0], [0.0, 0.0, 18.517846]], "positions": [[0.0, 2.018301, 7.0], [0.0, 0.0, 8.038923], [0.0, 0.0, 10.478923], [0.0, 2.018301, 11.517846]]}, "relaxed": {"symbols": ["S", "Ga", "Ga", "S"], "cell": [[3.574396, 0.0, 0.0], [-1.787198, 3.095518, 0.0], [0.0, 0.0, 18.595889]], "positions": [[-0.0, 2.063679, 7.0], [-0.0, 0.0, 8.078039], [-0.0, 0.0, 10.51785], [-0.0, 2.063679, 11.595889]]}}, "alignment": "type I, with both carriers lowest in WTe₂", "barriers_from_first_into_second_eV": {"electron": 0.056, "hole": 2.102}, "stack": {"principal_strains": [[0.0046, 0.0046], [-0.0045, -0.0045]], "spacing_A": 3.728, "rigid_binding_meV_per_A2": 14.6, "rise_of_second_sheet_by_the_dipole_eV": -0.013, "before_relaxing": {"symbols": ["Te", "W", "Te", "Te", "W", "Te", "Te", "W", "Te", "Te", "W", "Te", "Te", "W", "Te", "Te", "W", "Te", "Te", "W", "Te", "S", "Ga", "Ga", "S", "S", "Ga", "Ga", "S", "S", "Ga", "Ga", "S", "S", "Ga", "Ga", "S", "S", "Ga", "Ga", "S", "S", "Ga", "Ga", "S", "S", "Ga", "Ga", "S"], "cell": [[9.414045, 0.0, 0.0], [4.707022, 8.152802, 0.0], [0.0, 0.0, 25.686213]], "positions": [[9.414044, 5.435202, 7.0], [8.069181, 6.988116, 8.799162], [9.414044, 5.435202, 10.598324], [3.362158, 4.270516, 7.0], [11.431339, 5.82343, 8.799162], [3.362158, 4.270516, 10.598324], [6.724317, 3.10583, 7.0], [5.379454, 4.658744, 8.799162], [6.724317, 3.10583, 10.598324], [10.086476, 1.941144, 7.0], [8.741613, 3.494058, 8.799162], [10.086476, 1.941144, 10.598324], [4.03459, 0.776458, 7.0], [2.689727, 2.329372, 8.799162], [4.03459, 0.776458, 10.598324], [12.103771, 7.764574, 7.0], [6.051886, 1.164686, 8.799162], [12.103771, 7.764574, 10.598324], [6.051885, 6.599888, 7.0], [0.0, 0.0, 8.799162], [6.051885, 6.599888, 10.598324], [9.724044, 5.605201, 18.686213], [11.068908, 7.158116, 17.608174], [11.068908, 7.158116, 15.168363], [9.724044, 5.605201, 14.090324], [9.051612, 2.111143, 18.686213], [10.396476, 3.664058, 17.608174], [10.396476, 3.664058, 15.168363], [9.051612, 2.111143, 14.090324], [6.361885, 4.440515, 18.686213], [7.706749, 5.99343, 17.608174], [7.706749, 5.99343, 15.168363], [6.361885, 4.440515, 14.090324], [5.689454, 0.946457, 18.686213], [7.034317, 2.499372, 17.608174], [7.034317, 2.499372, 15.168363], [5.689454, 0.946457, 14.090324], [2.999727, 3.275829, 18.686213], [4.34459, 4.828744, 17.608174], [4.34459, 4.828744, 15.168363], [2.999727, 3.275829, 14.090324], [7.034317, 7.934573, 18.686213], [3.672159, 1.334686, 17.608174], [3.672159, 1.334686, 15.168363], [7.034317, 7.934573, 14.090324], [13.086203, 6.769887, 18.686213], [0.31, 0.17, 17.608174], [0.31, 0.17, 15.168363], [13.086203, 6.769887, 14.090324]]}, "relaxed": {"symbols": ["Te", "W", "Te", "Te", "W", "Te", "Te", "W", "Te", "Te", "W", "Te", "Te", "W", "Te", "Te", "W", "Te", "Te", "W", "Te", "S", "Ga", "Ga", "S", "S", "Ga", "Ga", "S", "S", "Ga", "Ga", "S", "S", "Ga", "Ga", "S", "S", "Ga", "Ga", "S", "S", "Ga", "Ga", "S", "S", "Ga", "Ga", "S"], "cell": [[9.414045, 0.0, 0.0], [4.707022, 8.152802, 0.0], [0.0, 0.0, 25.920777]], "positions": [[9.413914, 5.43526, 7.0], [8.067415, 6.989047, 8.793432], [9.411626, 5.433774, 10.581133], [3.36261, 4.270612, 7.000609], [11.431719, 5.824857, 8.792664], [3.36388, 4.273997, 10.58669], [6.724038, 3.105667, 7.000612], [5.380499, 4.658786, 8.794025], [6.724905, 3.102197, 10.589393], [10.086899, 1.940973, 7.00036], [8.741596, 3.492034, 8.792465], [10.091229, 1.940943, 10.586814], [4.034571, 0.776755, 7.000707], [2.691005, 2.329842, 8.793359], [4.034095, 0.777443, 10.590526], [12.103802, 7.764772, 7.000503], [6.051306, 1.164526, 8.793508], [12.101055, 7.767271, 10.589504], [6.051804, 6.599794, 7.000679], [-7e-06, -0.000482, 8.794107], [6.050808, 6.598171, 10.590854], [9.724382, 5.605871, 18.919806], [11.069985, 7.158672, 17.835605], [11.070814, 7.15965, 15.399881], [9.726076, 5.605313, 14.325001], [9.05037, 2.110944, 18.919435], [10.396248, 3.663599, 17.83774], [10.39672, 3.662515, 15.404584], [9.047318, 2.112827, 14.317037], [6.36203, 4.441573, 18.919678], [7.707375, 5.993936, 17.83606], [7.706781, 5.994343, 15.401317], [6.362733, 4.443346, 14.31363], [5.690019, 0.946133, 18.919904], [7.033057, 2.500011, 17.835606], [7.032206, 2.499832, 15.400515], [5.691945, 0.946621, 14.31096], [2.999983, 3.276048, 18.917576], [4.344952, 4.829291, 17.835813], [4.345151, 4.82908, 15.400548], [2.997581, 3.272367, 14.317], [7.032931, 7.934027, 18.919596], [3.671883, 1.332897, 17.83593], [3.671797, 1.331907, 15.399587], [7.034027, 7.934168, 14.311755], [13.086492, 6.770331, 18.920777], [0.309651, 0.169879, 17.836234], [0.309565, 0.169927, 15.400089], [13.087722, 6.768307, 14.313912]]}}, "notes_on_the_results": {"warnings": ["One barrier is too near zero for this method to settle the type of alignment."]}, "run_times": ["r²SCAN+rVV10 relaxation of a free sheet in VASP, on 9×9 k-points, 2 runs (3 to 4 atoms): 290 to 364 s each on 16 vCPUs (AMD EPYC, Intel Xeon).", "r²SCAN and HSE06 bands of a free sheet in VASP, on 18×18 k-points, 2 runs (3 to 4 atoms): 364 to 616 s each on 16 vCPUs (AMD EPYC).", "r²SCAN bands of a free sheet with spin–orbit coupling in VASP, on 36×36 k-points, 2 runs (3 to 4 atoms): 452 to 1,015 s each on 16 vCPUs (AMD EPYC).", "r²SCAN+rVV10 search for the stack's spacing in VASP, on 3×3 k-points (49 atoms): 1,965 s on 16 vCPUs (AMD EPYC).", "r²SCAN+rVV10 relaxation of the stack in VASP, on 3×3 k-points (49 atoms): 2,356 s on 16 vCPUs (AMD EPYC).", "r²SCAN+rVV10 energy and dipole of the stack in VASP, on 3×3 k-points (49 atoms): 1,766 s on 16 vCPUs (AMD EPYC).", "r²SCAN+rVV10 energy and dipole of the stack's lower sheet in VASP, on 3×3 k-points (21 atoms): 677 s on 16 vCPUs (AMD EPYC).", "r²SCAN+rVV10 energy and dipole of the stack's upper sheet in VASP, on 3×3 k-points (28 atoms): 695 s on 16 vCPUs (AMD EPYC)."]}